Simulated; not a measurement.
{"formula": "Bi12GeO20", "space_group": "I23", "property": "relaxed structure and ground state", "method": {"name": "AM05", "program": "VASP 6.6.1", "in_general": "The crystal is relaxed with density functional theory in VASP, a plane-wave PAW code, using AM05, a GGA functional, with spin. DFT starts from a learned potential's guess (PET-MAD or PET-OMat) where that lies near the starting structure, and from the starting structure too where the guess goes far. A few collinear magnetic orders are tried wherever a moment survives, and the relaxation keeps the starting symmetry unless such an order lowers it. All this is at 0 K, for perfectly ordered crystals, without zero-point energy, spin–orbit coupling, a Hubbard U or long-range dispersion forces. VASP gives the energies, forces and stresses, and our own optimiser moves the atoms and the cell, with the stress corrected for the finite cutoff.", "caveats": ["Spin–orbit coupling, which is left out, may narrow this gap. In our tests on 266 insulators with bismuth, pooled over methods from PBE and r²SCAN to hybrids and G₀W₀, it took 0.45 eV off the gap in the median, and up to 1.7."]}, "values": {"volume_Å3_per_atom": 15.99, "density_g_per_cm3": 9.13, "band_gap_eV": 2.48, "least_direct_gap_eV": 2.81, "magnetic_order": "none"}, "structure": {"cell": {"a": 10.181}, "sites": [["Bi", "24f", 0.0164, 0.1764, 0.6811], ["Ge", "2a", 0, 0, 0], ["O", "8c", 0.1008, 0.1008, 0.1008], ["O", "8c", 0.3037, 0.3037, 0.3037], ["O", "24f", 0.0107, 0.3677, 0.2505]], "relaxed_in": "AM05", "starting_structure": "a measured one from the Crystallography Open Database", "before_relaxation": {"space_group": "I23", "cell": {"a": 10.145}, "sites": [["Bi", "24f", 0.0157, 0.1759, 0.6816], ["Ge", "2a", 0, 0, 0], ["O", "8c", 0.0977, 0.0977, 0.0977], ["O", "8c", 0.3019, 0.3019, 0.3019], ["O", "24f", 0.0145, 0.3655, 0.2477]]}}, "measured": ["Measured at an unlisted temperature: a = 10.145 Å (Abrahams et al., Journal of Chemical Physics 47, 4034, 1967; COD 1534137). The relaxed volume is 1.1% larger. In the measured cell, the relaxed fractional coordinates put every atom within 0.06 Å of its measured place. One Ge atom's 4 nearest O in the measured crystal lie at a mean of 1.72 Å, and in the relaxed one the same atoms lie at a mean of 1.78 Å. Either the calculation or the measurement may be at fault, since published coordinates are often much less sure than the cell."], "notes_on_the_results": {"notes": ["Relaxed Bi₁₂GeO₂₀: space group I23, 33 atoms in the primitive cell, 15.99 Å³ per atom, 9.13 g/cm³", "Neighbours: Bi has 5 O (3 at 2.09 to 2.23 and 2 at 2.58 to 2.64 Å) [1 more O at 3.09 Å]. Ge has 4 O at 1.78 Å [GeO₄ tetrahedron]. O1 has 1 Ge at 1.78 Å and 3 Bi at 2.64 Å. O2 has 3 Bi at 2.23 Å. O3 has 3 Bi (1 at 2.09, 1 at 2.23 and 1 at 2.58 Å, the nearest two 119° apart). The shortest Bi–Bi distance is 3.61 Å and Bi–Ge 3.71 Å.", "Elemental O couldn't be calculated in AM05, so there is no formation energy.", "Magnetism: no moments survive from a start with parallel spins.", "Band gap (AM05): 2.48 eV, indirect, from Γ to H. The least direct gap is 2.81 eV, at a point near k = (0.6, 0, 0). Spin–orbit coupling, which is left out, may narrow this gap. In our tests on 266 insulators with bismuth, pooled over methods from PBE and r²SCAN to hybrids and G₀W₀, it took 0.45 eV off the gap in the median, and up to 1.7. Here k is in the reciprocal axes of the conventional cell."]}, "run_times": {"this_calculation": ["VASP, AM05 single point (33 atoms, 2×2×2 k-mesh, spin-polarised, light settings): 97 s on 32 vCPUs (Intel Xeon).", "The learned potential PET-OMat, finite-difference Hessian to precondition DFT's relaxation, 2 runs (33 atoms): 9 to 11 s each on 4 vCPUs (AMD EPYC).", "VASP, AM05 relaxation, 2 runs (33 atoms): 4.8 min (2×2×2 k-mesh, 4 steps) and 6.3 min (4×4×4 k-mesh, 3 steps) on 32 vCPUs (Intel Xeon).", "VASP, AM05 single point with band energies (33 atoms, 3×3×3 k-mesh, bands at 62 k-points): 14 min on 32 vCPUs (AMD EPYC).", "Together these used 14 vCPU-hours."]}}